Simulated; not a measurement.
{"formula": "FeNiCuGe2", "space_group": "Pmma", "property": "magnetic moments under pressure", "method": {"name": "r²SCAN, from cells of slightly less and more volume with the shape and atoms relaxed, at 0 K", "program": "dft", "known_error": "In our tests of r²SCAN on three strongly magnetic metals, the net moment's fall with pressure was within 12% of the measured one in two of them, but three times too small in YFe₂, and in 29 crystals whose d ln m/d ln V was 1 or more, another meta-GGA found no magnetic order in half, and typically differed by a factor of two in the rest."}, "notes": ["The remaining notes are on the crystal's structure and ground state.", "r²SCAN puts the magnetic metals Cr, Fe and Co too low in energy beside many of their compounds, so one that has been made can seem unstable, most of all where that element is among its competing phases.", "r²SCAN can give a metal moments that are too large, or that the real one lacks, and can choose the wrong order."], "values": {"log_moment_slope_with_log_volume": 2.26, "hydrostatic_bulk_modulus_GPa": 138}, "structure": {"cell": {"a": 4.996, "b": 3.875, "c": 6.78}, "sites": [["Fe", "2a", 0, 0, 0], ["Ni", "2e", 0.25, 0, 0.3391], ["Cu", "2d", 0, 0.5, 0.5], ["Ge", "2e", 0.25, 0, 0.6882], ["Ge", "2f", 0.25, 0.5, 0.1283]], "relaxed_in": "r²SCAN", "starting_structure": "a calculated one, made by putting other elements into a structure from the Materials Project or the Crystallography Open Database and relaxing it with the learned potential PET-OMat"}, "ground_state": {"method": "r²SCAN", "program": "dft", "energy_above_hull_meV_per_atom": 40, "magnetic_order": "antiferromagnetic"}, "notes_on_the_results": {"notes": ["With 2% less and more volume (steps of 0.02 in ln V), and the shape and atoms relaxed, in the same magnetic order, the pressure changes by +2.88 and −2.63 GPa, which is a bulk modulus of 138 GPa. Each 1% of volume changes a by 0.34%, b by 0.30% and c by 0.36%.", "The integral of the spin density's size, which is 0.53 μB per atom, changes by −4.71% when squeezed and by +4.31% when stretched, so d ln m/d ln V is 2.26."]}, "run_times": {"this_property": ["r²SCAN relaxation in a fixed cell, 6 runs (20 atoms, 350 k-points, spin-polarised): from 37 s to 90 s (both of those: 3 steps) on 16 vCPUs, summing to 6.5 min."]}}